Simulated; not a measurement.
{"formula": "NaYGe2Br8", "space_group": "P-1", "property": "orbital make-up of the electronic states", "method": {"name": "r²SCAN+rVV10, with Löwdin's projections of the states", "program": "our DFT code", "known_error": "In our tests on 61 crystals, our DFT code and VASP agreed within 0.05 eV on a centre and 1 point on a share nine times in ten, but another choice of orbitals often changes a share by 10 to 60% of itself, and typically moves a centre by 0.1 eV, or by 0.3 for an early metal's d and 0.7 for a metal's p."}, "notes": ["Our DFT code projects the states on free atoms' orbitals, made orthogonal by Löwdin's method, and our own script averages over energy, so counts and shares are approximate.", "A shell's centre is the mean energy of the middle 80% of its filled states, over all its element's atoms, and its marks are the means around their 10% and 90% points. Its count includes its share of the bonds, so a formally empty shell has one too.", "Energies are from the valence-band top, and states are counted down to −17 eV. A shell may have gaps between its marks, so its centre is a mean and needn't be a level. Weight in a distant band can pull a mark far out, and the centre too.", "The shares of the highest filled and the lowest empty state are means over any states that are degenerate with them. Those within 0.3 eV can differ, since a flatter band nearby can outweigh that state.", "The rest of the states lies in shells that aren't named, such as most elements' outer s, or in no orbital, as between the atoms. Most metals' empty p shells aren't projected on, so their neighbours' counts and shares take in part of that weight.", "The d shell of Y is wide enough to take in part of the neighbours' states, so its weight in the filled states can be too high.", "These states are calculated without spin–orbit coupling, which would split Br 4p.", "The remaining notes are on the crystal's structure and ground state.", "The gap of a halide in r²SCAN+rVV10 is typically 25 to 35% too narrow, by our tests."], "structure": {"cell": {"a": 6.395, "b": 6.92, "c": 8.342, "alpha": 88.97, "beta": 90.01, "gamma": 88.55}, "sites": [["Na", "1a", 0, 0, 0], ["Y", "1b", 0, 0, 0.5], ["Ge", "2i", 0.4781, 0.473, 0.2411], ["Br", "2i", 0.2369, 0.829, 0.2594], ["Br", "2i", 0.2401, 0.3344, 0.4804], ["Br", "2i", 0.2654, 0.8595, 0.745], ["Br", "2i", 0.2604, 0.3511, 0.0163]], "relaxed_in": "r²SCAN+rVV10", "starting_structure": "a calculated one from the Alexandria database"}, "values": {"filled_shells": {"Y 4d": {"electrons_per_atom": 1.7, "centre_eV": null, "lower_mark_eV": null, "upper_mark_eV": -1.2}, "Ge 4s": {"electrons_per_atom": 1.9, "centre_eV": -5.96, "lower_mark_eV": -9.1, "upper_mark_eV": -0.3}, "Ge 4p": {"electrons_per_atom": 1.6, "centre_eV": null, "lower_mark_eV": null, "upper_mark_eV": -1.7}, "Br 4p": {"electrons_per_atom": 5.4, "centre_eV": -2.01, "lower_mark_eV": -3.6, "upper_mark_eV": -0.8}}, "shares_within_0.3_eV_of_the_valence_band_top_percent": {"Br 4p": 72, "Ge 4s": 22, "Ge 4p": 4, "Y 4d": 1, "the rest": 2}, "shares_within_0.3_eV_of_the_conduction_band_bottom_percent": {"Ge 4p": 47, "Y 4d": 35, "Br 4p": 8, "the rest": 9}, "shares_of_the_highest_filled_state_percent": {"Br 4p": 72, "Ge 4s": 23, "Ge 4p": 3, "the rest": 1}, "shares_of_the_lowest_empty_state_percent": {"Ge 4p": 47, "Y 4d": 41, "Br 4p": 3, "the rest": 9}}, "ground_state": {"method": "r²SCAN+rVV10", "program": "our DFT code", "energy_above_hull_meV_per_atom": 31, "magnetic_order": "none"}, "notes_on_the_results": {"notes": ["Part of Y 4d lies far down, among the s bands, which pull its lower mark down to −13.5 eV, and can pull its centre too, which comes out at −3.51 eV, so neither is given as a value.", "Part of Ge 4p lies far down, among the s bands, which pull its lower mark down to −13.7 eV, and can pull its centre too, which comes out at −4.16 eV, so neither is given as a value."]}, "run_times": {"this_property": ["Our DFT code, r²SCAN+rVV10 single point with density of states (12 atoms, 48 k-points, 504-point k-mesh for the density of states): 74 s on 16 vCPUs (Intel Xeon)."]}}